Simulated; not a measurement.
{"formula": "WPt3", "space_group": "I4/mmm", "property": "orbital make-up of the electronic states", "method": {"name": "r²SCAN, with Löwdin's projections of the states", "program": "our DFT code", "known_error": "In our tests on 61 crystals, our DFT code and VASP agreed within 0.05 eV on a centre and 1 point on a share nine times in ten, but another choice of orbitals often changes a share by 10 to 60% of itself, and typically moves a centre by 0.1 eV, or by 0.3 for an early metal's d and 0.7 for a metal's p."}, "notes": ["Our DFT code projects the states on free atoms' orbitals, made orthogonal by Löwdin's method, and our own script averages over energy, so counts and shares are approximate.", "A shell's centre is the mean energy of the middle 80% of its filled states, over all its element's atoms, and its marks are the means around their 10% and 90% points. Its count includes its share of the bonds, so a formally empty shell has one too.", "Energies are from the Fermi level, and states are counted down to −12 eV, or −17 for W 5d. A shell may have gaps between its marks, so its centre is a mean and needn't be a level. Weight in a distant band can pull a mark far out, and the centre too.", "Densities of states are of both spins, and are converged to about 5%, except beside narrow peaks and in dips. Those at the Fermi level are averaged over about 0.1 eV, so beside a steep edge they take in its tail.", "The rest of the states lies in shells that aren't named, such as most elements' outer s, or in no orbital, as between the atoms. Most metals' empty p shells aren't projected on, so their neighbours' counts and shares take in part of that weight.", "These states are calculated without spin–orbit coupling, which would split Pt 5d and W 5d."], "structure": {"cell": {"a": 3.89, "c": 8.031}, "sites": [["W", "2a", 0, 0, 0], ["Pt", "2b", 0, 0, 0.5], ["Pt", "4d", 0, 0.5, 0.25]], "relaxed_in": "r²SCAN", "starting_structure": "a calculated one from the Materials Project"}, "values": {"filled_shells": {"W 5d": {"electrons_per_atom": 4.8, "centre_eV": -3.6, "lower_mark_eV": -6.9, "upper_mark_eV": -0.4}, "Pt 5d": {"electrons_per_atom": 8.9, "centre_eV": -4.17, "lower_mark_eV": -6.8, "upper_mark_eV": -1.4}}, "states_at_the_fermi_level_per_eV_per_atom": 0.67, "mean_states_per_eV_per_atom_in_ranges_from_the_fermi_level": {"−1.5 to 0 eV": 0.76, "−0.3 to 0 eV": 0.65, "0 to 0.3 eV": 0.6, "0 to 1.5 eV": 0.82}, "shares_at_the_fermi_level_percent": {"W 5d": 55, "Pt 5d": 37, "the rest": 8}, "states_at_the_fermi_level_per_eV_per_atom_of_its_element": {"W 5d": 1.47, "Pt 5d": 0.33}}, "ground_state": {"method": "r²SCAN", "program": "our DFT code", "energy_above_hull_meV_per_atom": 54, "magnetic_order": "none"}, "notes_on_the_results": {"notes": ["Within 1.5 eV of the Fermi level the density of states, per eV and atom and averaged over about 0.1 eV, is highest (1.22) at +1.40 eV. Within 1.5 eV of the Fermi level it is lowest (0.59) at +0.20 eV.", "The remaining notes are on the crystal's structure and ground state.", "Another structure of this formula, one from Alexandria in space group Pmmn, lies 39 meV per atom below the crystal."]}, "run_times": {"this_property": ["Our DFT code, r²SCAN single point with density of states (4 atoms, 10×10×10 k-mesh, 19×19×19 k-mesh for the density of states): 47 s on 4 vCPUs (Intel Xeon)."]}}